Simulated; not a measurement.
{"formula": "RaCo2(AsO4)2", "space_group": "R-3", "property": "electric field gradients and quadrupole couplings", "method": {"name": "r²SCAN+U (U = 2.3 eV on Co)", "program": "dft", "known_error": "In our tests on 74 crystals, none a known magnet or with a U, 83 quadrupole couplings lay typically 10% from the measured ones, but small ones can be far off, and in four salts with nearly degenerate d orbitals Fe's Mössbauer splittings were mostly 1.6 to 3 times too large."}, "notes": ["The gradients are for atoms at rest. Vzz is the tensor's principal value of largest size. A coupling is the size of eQVzz/h, for the isotope's tabulated quadrupole moment Q (Stone, IAEA, INDC(NDS)-0833, 2021). A site's number counts its element's sites in the structure's order.", "We haven't compared a gradient at Ra with measurement, so the known error doesn't cover it.", "The gradients are those of the magnetic state, whose order, uneven filling of the orbitals or slight distortion can give a site a gradient or an asymmetry that the structure's symmetry forbids. Where it makes a site's atoms differ, the largest is given. An NQR line leaves out the hyperfine field of that order, which would split it.", "The values leave out spin–orbit coupling.", "The remaining notes are on the crystal's structure and ground state.", "Nearly all the compounds of Ra from which the hull is built are copies of like elements' compounds, so a missing competing phase is likelier than usual.", "In our tests on oxides, the gap in r²SCAN with a U missed measured ones by 0.5 eV on average, and was about as often too wide as too narrow.", "r²SCAN+U can choose the wrong magnetic order, or give one to a crystal that really has none."], "caution": "The crystal's structure or ground state is in some doubt; see the notes after the results.", "values": {"sites": {"Ra": {"Vzz_1e21_V_per_m2": 26.1, "asymmetry": 0.0}, "Co": {"Vzz_1e21_V_per_m2": 10.4, "asymmetry": 0.0, "isotope": "59Co", "quadrupole_coupling_size_MHz": 106, "highest_NQR_line_MHz": 22.7}, "As": {"Vzz_1e21_V_per_m2": -6.21, "asymmetry": 0.0, "Vzz_axis": "along c (towards a neighbouring O)", "isotope": "75As", "quadrupole_coupling_size_MHz": 46.7, "highest_NQR_line_MHz": 23.3}, "O1": {"Vzz_1e21_V_per_m2": 12.9, "asymmetry": 0.0, "isotope": "17O", "quadrupole_coupling_size_MHz": 7.99, "highest_NQR_line_MHz": 2.4}, "O2": {"Vzz_1e21_V_per_m2": 12.9, "asymmetry": 0.14, "isotope": "17O", "quadrupole_coupling_size_MHz": 7.96, "highest_NQR_line_MHz": 2.38}}}, "structure": {"cell": {"a": 5.03, "c": 24.249}, "sites": [["Ra", "3a", 0, 0, 0], ["Co", "6c", 0, 0, 0.1695], ["As", "6c", 0, 0, 0.4281], ["O", "6c", 0, 0, 0.3595], ["O", "18f", 0.0049, 0.3481, 0.2168]], "relaxed_in": "r²SCAN+U (U = 2.3 eV on Co)", "starting_structure": "a guess, made by putting other elements into another crystal's structure, with its cell estimated from like compounds, by learned potentials and a fit to DFT's volumes"}, "ground_state": {"method": "r²SCAN+U", "program": "dft", "energy_above_hull_meV_per_atom": 0, "magnetic_order": "ferromagnetic", "kind_of_order_is_decided_in_this_method": false}, "notes_on_the_results": {"notes": ["By Löwdin's projections, As's p orbital along the axis of Vzz holds 0.69 electrons, and the two across it 0.67 each on average. These counts move charge from anions to cations, so they compare only between sites with like neighbours, and to about 0.03 electron. In our tests an imbalance of under 0.2 electron followed the gradient poorly.", "The remaining notes are on the crystal's structure and ground state.", "The magnetic order is undecided, since the lowest states are too close to rank with confidence.", "The gap depends on the order: in r²SCAN+U and on the same k-points, another state, with opposed spins and no net moment, has a gap that is 0.16 eV wider.", "The electrons with a U may settle in several states, and this is the lowest that a search found in this cell."]}, "run_times": {"this_property": ["r²SCAN+U single point with electric field gradients (13 atoms, 256 k-points, spin-polarised): 10 s on 16 vCPUs (AMD EPYC).", "r²SCAN+U single point (13 atoms, 256 k-points, spin-polarised): 14 s on 16 vCPUs (AMD EPYC).", "Together these used 6.4 vCPU-minutes."]}}